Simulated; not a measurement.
{"formula": "FeMo3S4", "space_group": "P-1", "property": "surface energy and band edges", "of": {"face": "(0 1 0)", "termination": "FeS, with S at 0.27 Å beneath it as cut"}, "method": {"name": "r²SCAN on a slab, with HSE06 for the band edges that are marked so", "program": "dft", "known_error": "Magnets with a gap are untested, and on ten faces of other crystals ionisation energies were on average 0.8 eV too low in r²SCAN and 0.4 eV off in HSE06, and up to 1.7 and 1.1 too low."}, "notes": ["The slab was started in the crystal's magnetic order, and no other was tried at the face.", "The moments are sizes, for each element's outermost atoms, however deep those lie. Each is within a sphere whose radius is about 0.4 of its atom's shortest bond, so a change in that bond at the face changes the value by that alone.", "The cut breaks 4.7 Fe–S (2.43 Å), 4.7 Mo–S (2.54 Å), 2.4 Fe–Fe (2.41 Å) and 2.4 Mo–Mo (3.36 Å) bonds per nm², for the two new faces together.", "The slab's atoms weren't shaken in DFT, so any distortion that orders the orbitals at the face may have been missed. In our tests with a U on six faces whose ions have a choice of orbitals, shaking lowered two surface energies, by 12 and 23%.", "The slab is bare and stoichiometric. A learned potential (PET-OMat) chose its cut and starting positions, from which r²SCAN relaxed it, with its middle held. A reconstruction may have been missed.", "The remaining notes are on the crystal's structure and ground state.", "r²SCAN's large moments can open a gap in a chalcogenide or pnictide of Fe, Co or Ni that is really a metal, as FeSe is, though a real gap may also be over twice as wide.", "r²SCAN can choose the wrong magnetic order, or give one to a crystal that really has none.", "r²SCAN puts the magnetic metals Cr, Fe and Co too low in energy beside many of their compounds, so this crystal's energy above the hull may be too high."], "caution": "Some of these results are doubtful; see the notes after them.", "structure": {"cell": {"a": 6.488, "b": 6.516, "c": 6.528, "alpha": 98.13, "beta": 91.67, "gamma": 95.41}, "sites": [["Fe", "2i", -0.0122, 0.1485, 0.4103], ["Mo", "2i", 0.2257, 0.4107, 0.0476], ["Mo", "2i", 0.4162, 0.5375, 0.728], ["Mo", "2i", 0.4558, 0.7765, 0.0988], ["S", "2i", 0.1394, 0.7224, 0.8886], ["S", "2i", 0.2043, 0.187, 0.7121], ["S", "2i", 0.2659, 0.6398, 0.3818], ["S", "2i", 0.361, 0.1401, 0.2261]], "relaxed_in": "r²SCAN", "starting_structure": "a measured one from the Crystallography Open Database", "slab": {"atoms": 64, "thickness_A": 25.7, "surface_cell": {"a": 6.49, "b": 6.53, "gamma": 91.7}}}, "values": {"surface_energy_J_per_m2": 0.4, "ionisation_energy_eV": 5.02, "electron_affinity_eV": 4.56, "ionisation_energy_hse06_eV": 5.28, "electron_affinity_hse06_eV": 4.04, "gap_at_face_eV": 0.46, "tensile_surface_stress_averaged_over_directions_N_per_m": -0.1, "outer_atoms_move_out_from_slab_middle_A": {"Fe": -0.99, "S": 0.1}, "moment_within_spheres_of_topmost_atoms_μB": {"Fe": 3.23}, "their_moment_within_spheres_in_the_crystal_μB": {"Fe": 3.28}}, "ground_state": {"method": "r²SCAN", "program": "dft", "energy_above_hull_meV_per_atom": 23, "magnetic_order": "antiferromagnetic"}, "notes_on_the_results": {"notes": ["Relaxing forms new Fe–S bonds of 2.50 Å in place of severed ones.", "It moves Fe atoms by up to 1.0 Å, so the values are of a face that has rearranged, and may no longer end as it was cut."]}, "run_times": {"this_property": ["The learned potential PET-OMat, first guess at the structure, which DFT may not use (32 atoms): 12 s on 4 vCPUs (AMD EPYC).", "The learned potential PET-OMat, screening and relaxations of candidate slabs, 4 runs: from 81 s (at most 96 atoms, 1 face) to 8.1 min (at most 96 atoms, 14 faces) on 16 vCPUs (Intel Xeon), summing to 19 min.", "r²SCAN relaxation in a fixed cell, 6 runs (spin-polarised, cell with vacuum): from 74 s (32 atoms, 16 k-points, 5 steps) to 3.9 min (96 atoms, 8 k-points, 4 steps) on 16 vCPUs (AMD EPYC), summing to 15 min.", "r²SCAN single point, 12 runs (spin-polarised): from 24 s (32 atoms, 9 k-points, cell with vacuum) to 2.8 min (64 atoms, 25 k-points, cell with vacuum) on 16 vCPUs (AMD EPYC), summing to 14 min.", "r²SCAN single point with band energies, 5 runs (spin-polarised): from 13 s (32 atoms, 16 k-points, bands at 1 k-point) to 7.2 min (96 atoms, 15 k-points, bands at 17 k-points, cell with vacuum) on 16 vCPUs (AMD EPYC), summing to 16 min.", "HSE06 single point with band energies (32 atoms, 16 k-points, bands at 11 k-points, spin-polarised): 1.9 min on 32 vCPUs (AMD EPYC).", "HSE06 single point (32 atoms, 9 k-points, spin-polarised, cell with vacuum): 4.1 h on 16 vCPUs (AMD EPYC).", "HSE06 single point (64 atoms, 6 k-points, spin-polarised, cell with vacuum): 4.5 h on 32 vCPUs (AMD EPYC).", "HSE06 single point, with its SCF unconverged, 2 runs (64 atoms, 6 k-points, spin-polarised, cell with vacuum): 9.3 to 18 min each on 32 vCPUs (AMD EPYC).", "Together these used 243 vCPU-hours.", "These runs were for 3 cuts of its faces together."]}}